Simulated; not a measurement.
{"formula": "Sb2O3", "space_group": "Pccn", "property": "Seebeck coefficient against doping and temperature", "of": {"carriers": "electrons"}, "method": {"name": "Boltzmann equation at a constant relaxation time, on r²SCAN's bands with spin–orbit coupling", "program": "The DFT code and BoltzTraP2 26.3.1", "known_error": "In our only tests with gaps over 1 eV in r²SCAN, on three oxides and TiCoSb, whose gaps reach 2.2 eV, it fell short of all 14 measured coefficients, typically by a third. Our checks add no k-points between the lines that a note describes, so a value can occasionally be off by several times what they show, above all where many bands cross near an edge, as in a supercell."}, "notes": ["Each mass is that of one parabolic band with as many electrons and the same conductivity or Seebeck coefficient.", "The values without an axis are for grains of all orientations side by side.", "While one sign of carrier conducts, the coefficient depends on how the relaxation time changes with energy, and not on its length. The second set of values has scattering in proportion to the density of states, which in doped crystals missed measurements by more, nearly always falling short, and sometimes had the wrong sign.", "The highest power factor is sought among the dopings of 10¹⁷ to 10²¹ per cm³ that give the coefficient the carriers' own sign, and leave the Fermi level within 0.5 eV of the gap.", "Doping only moves the Fermi level in the static crystal's bands, which is crude at 10²¹ per cm³. Phonon drag and polarons are left out, and whether the crystal can be so doped or so heated isn't calculated.", "The remaining notes are on the crystal's structure and ground state.", "The gap in r²SCAN is typically 20 to 30% too narrow, by our tests."], "values": {"net_doping_per_cm3": [1e+18, 1e+19, 1e+20, 1e+21], "seebeck_coefficient_microvolt_per_K": {"300 K": [-481, -286, -115, -32], "600 K": [-574, -377, -190, -69], "900 K": [-635, -437, -246, -103]}, "seebeck_coefficient_with_scattering_by_density_of_states_microvolt_per_K": {"300 K": [-431, -238, -77, 5], "600 K": [-517, -321, -136, -5], "900 K": [-568, -370, -178, -24]}, "seebeck_coefficient_by_axis_microvolt_per_K": {"a": {"300 K": [-478, -284, -114, -29], "600 K": [-571, -374, -187, -61], "900 K": [-629, -432, -240, -94]}, "b": {"300 K": [-481, -286, -114, -20], "600 K": [-570, -373, -185, -52], "900 K": [-623, -426, -233, -80]}, "c": {"300 K": [-485, -289, -118, -43], "600 K": [-582, -385, -200, -87], "900 K": [-651, -454, -264, -126]}}, "conductivity_over_relaxation_time_1e18_per_ohm_m_s": {"300 K": [0.047, 0.47, 4.5, 33], "600 K": [0.044, 0.44, 4.2, 32], "900 K": [0.04, 0.4, 3.8, 30]}, "conductivity_over_relaxation_time_by_axis_1e18_per_ohm_m_s": {"a": {"300 K": [0.051, 0.51, 4.8, 34], "600 K": [0.047, 0.47, 4.5, 32], "900 K": [0.042, 0.42, 4.0, 29]}, "b": {"300 K": [0.047, 0.47, 4.6, 28], "600 K": [0.044, 0.44, 4.2, 27], "900 K": [0.038, 0.38, 3.7, 25]}, "c": {"300 K": [0.042, 0.42, 4.2, 37], "600 K": [0.041, 0.41, 4.0, 36], "900 K": [0.039, 0.39, 3.9, 35]}}, "fermi_level_above_the_conduction_band_bottom_eV": {"300 K": [-0.08, -0.01, 0.08, 0.33], "600 K": [-0.21, -0.09, 0.05, 0.31], "900 K": [-0.38, -0.2, 0.0, 0.29]}, "conductivity_mass_in_electron_masses": {"300 K": [0.6, 0.6, 0.62, 0.86], "600 K": [0.64, 0.64, 0.67, 0.89], "900 K": [0.71, 0.71, 0.73, 0.95]}, "seebeck_mass_in_electron_masses": {"300 K": [0.91, 0.91, 0.92, 1.1], "600 K": [0.94, 0.94, 0.95, 1.2], "900 K": [1.0, 1.0, 1.0, 1.2]}, "highest_power_factor_over_relaxation_time_1e10_W_per_m_K2_s": {"300 K": 6.1, "600 K": 17, "900 K": 31}, "doping_at_that_power_factor_per_cm3": {"300 K": 7e+19, "600 K": 2e+20, "900 K": 1e+21}, "seebeck_coefficient_at_that_power_factor_microvolt_per_K": {"300 K": -134, "600 K": -135, "900 K": -104}, "gap_of_these_bands_eV": 2.65}, "structure": {"cell": {"a": 5.029, "b": 12.519, "c": 5.438}, "sites": [["Sb", "8e", 0.0465, 0.1274, 0.1786], ["O", "4c", 0.25, 0.25, 0.0247], ["O", "8e", 0.152, 0.0592, 0.8567]], "relaxed_in": "r²SCAN", "starting_structure": "a measured one from the Crystallography Open Database"}, "ground_state": {"method": "r²SCAN", "program": "dft", "energy_above_hull_meV_per_atom": 0, "magnetic_order": "none"}, "notes_on_the_results": {"notes": ["The bands have a gap of 2.65 eV, against a gap of 2.66 eV without spin–orbit coupling.", "The sums count the calculated bands' states within 1.2 eV of the band edges, with BoltzTraP2's limit on the Fermi function's argument (fd._FD_XMAX) set to 60. For the second set, our script finds the mean squared velocity at each energy in bins of 0.005 meV, on up to eight randomly shifted k-meshes.", "BoltzTraP2 interpolated the bands from 450 k-points that symmetry leaves distinct, and misses further points near the edges by about 1 meV. The crystal's lattice planes lie up to 12.5 Å apart, so each k-point near a band edge was put on a line of 16 across the zone, at right angles to those planes. As a check, the sums were repeated with lines of half as many, and with a Fourier series that is smoother from one line to the next, each time with other random shifts. That changes the given tables of Seebeck coefficients and conductivities by 3% or less, with a coefficient's size taken as at least 86 μV/K and at most 500."]}, "run_times": {"this_property": ["r²SCAN+SOC single point with band energies, 3 runs (20 atoms, 36 k-points): from 28 s (bands at 29 k-points) to 57 s (bands at 62 k-points) on 16 vCPUs (AMD EPYC), summing to 1.9 min.", "r²SCAN+SOC single point with band energies, 2 runs (20 atoms, 36 k-points, bands at 176 k-points): 2.2 to 3.1 min each on 16 vCPUs (Intel Xeon).", "BoltzTraP2, band interpolation and Boltzmann transport, 3 runs (20 atoms, 11 bands): from 11 s (244 irreducible k-points) to 14 s (450 irreducible k-points) on 4 vCPUs (AMD EPYC), summing to 37 s.", "Together these used 2.0 vCPU-hours."]}}